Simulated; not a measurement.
{"formula": "NaLiGa2Cl8", "space_group": "I-4m2", "property": "electric field gradients and quadrupole couplings", "method": {"name": "r²SCAN+rVV10", "program": "dft", "known_error": "In our tests on 74 crystals, 83 quadrupole couplings of various elements lay typically 10% from the measured ones, and within 25% four times in five, though small ones can be far off."}, "notes": ["The gradients are for atoms at rest. Vzz is the tensor's principal value of largest size. A coupling is the size of eQVzz/h, for the isotope's tabulated quadrupole moment Q (Stone, IAEA, INDC(NDS)-0833, 2021). A site's number counts its element's sites in the structure's order.", "The remaining notes are on the crystal's structure and ground state.", "The gap of a halide in r²SCAN+rVV10 is typically 25 to 35% too narrow, by our tests."], "caution": "The crystal's structure or ground state is in some doubt; see the notes after the results.", "values": {"sites": {"Na": {"Vzz_1e21_V_per_m2": 0.147, "asymmetry": 0.0, "isotope": "23Na", "quadrupole_coupling_size_MHz": 0.371, "highest_NQR_line_MHz": 0.185}, "Li": {"Vzz_1e21_V_per_m2": -0.013, "asymmetry": 0.0, "isotope": "7Li", "quadrupole_coupling_size_MHz": 0.013, "highest_NQR_line_MHz": 0.006}, "Ga1": {"Vzz_1e21_V_per_m2": -1.14, "asymmetry": 0.0, "isotope": "69Ga", "quadrupole_coupling_size_MHz": 4.73, "highest_NQR_line_MHz": 2.36}, "Ga2": {"Vzz_1e21_V_per_m2": -2.04, "asymmetry": 0.0, "isotope": "69Ga", "quadrupole_coupling_size_MHz": 8.43, "highest_NQR_line_MHz": 4.21}, "Cl1": {"Vzz_1e21_V_per_m2": 18.2, "asymmetry": 0.15, "Vzz_axis": "towards a neighbouring Ga", "isotope": "35Cl", "quadrupole_coupling_size_MHz": 35.9, "highest_NQR_line_MHz": 18.0}, "Cl2": {"Vzz_1e21_V_per_m2": 17.4, "asymmetry": 0.17, "Vzz_axis": "towards a neighbouring Ga", "isotope": "35Cl", "quadrupole_coupling_size_MHz": 34.4, "highest_NQR_line_MHz": 17.3}}}, "structure": {"cell": {"a": 8.838, "c": 7.773}, "sites": [["Na", "2a", 0, 0, 0], ["Li", "2c", 0, 0.5, 0.25], ["Ga", "2b", 0, 0, 0.5], ["Ga", "2d", 0, 0.5, 0.75], ["Cl", "8i", 0.1947, 0, 0.6729], ["Cl", "8i", 0.3093, 0, 0.0732]], "relaxed_in": "r²SCAN+rVV10", "starting_structure": "a calculated one from the Alexandria database"}, "ground_state": {"method": "r²SCAN+rVV10", "program": "dft", "energy_above_hull_meV_per_atom": 60, "magnetic_order": "none"}, "notes_on_the_results": {"notes": ["By Löwdin's projections, Cl1's p orbital along the axis of Vzz holds 1.63 electrons, and the two across it 1.92 each on average; Cl2's p orbital along the axis of Vzz holds 1.63 electrons, and the two across it 1.92 each on average. These counts move charge from anions to cations, so they compare only between sites with like neighbours, and to about 0.03 electron. In our tests such counts followed large changes of a gradient, but not always those of about 10%.", "The remaining notes are on the crystal's structure and ground state.", "The crystal's relaxation moved far from the starting structure.", "The crystal's strongest bonds, judged by their lengths, formed chains before its relaxation, and now form a three-dimensional network."]}, "run_times": {"this_property": ["r²SCAN+rVV10 single point with electric field gradients (12 atoms, 5×5×5 k-mesh): 30 s on 4 vCPUs (Intel Xeon).", "r²SCAN+rVV10 single point (12 atoms, 5×5×5 k-mesh): 33 s on 4 vCPUs (Intel Xeon).", "Together these used 4.2 vCPU-minutes."]}}